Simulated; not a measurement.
{"formula": "La8SbP3Te4", "space_group": "R-3m", "property": "electric field gradients and quadrupole couplings", "method": {"name": "r²SCAN+rVV10", "program": "dft", "known_error": "In our tests on 74 crystals, 83 quadrupole couplings of various elements lay typically 10% from the measured ones, and within 25% four times in five, though small ones can be far off."}, "notes": ["The gradients are for atoms at rest. Vzz is the tensor's principal value of largest size. A coupling is the size of eQVzz/h, for the isotope's tabulated quadrupole moment Q (Stone, IAEA, INDC(NDS)-0833, 2021). A site's number counts its element's sites in the structure's order.", "Spin–orbit coupling is left out, which can move the gradients at and beside Sb and Te. In our tests it moved some heavy elements' by next to nothing, and Bi's in Bi₂Se₃ by over half."], "caution": "Some of these results are doubtful; see the notes after them.", "structure": {"cell": {"a": 8.843, "c": 22.323}, "sites": [["La", "6c", 0, 0, 0.2613], ["La", "18h", 0.16, 0.84, 0.592], ["Sb", "3a", 0, 0, 0], ["P", "9e", 0.5, 0, 0], ["Te", "3b", 0, 0, 0.5], ["Te", "9d", 0.5, 0, 0.5]], "relaxed_in": "r²SCAN+rVV10", "starting_structure": "a calculated one from the Alexandria database"}, "values": {"sites": {"La1": {"Vzz_1e21_V_per_m2": -0.15, "asymmetry": 0.0, "isotope": "139La", "quadrupole_coupling_size_MHz": 0.755, "highest_NQR_line_MHz": 0.162}, "La2": {"Vzz_1e21_V_per_m2": -1.22, "asymmetry": 0.16, "isotope": "139La", "quadrupole_coupling_size_MHz": 6.1, "highest_NQR_line_MHz": 1.3}, "Sb": {"Vzz_1e21_V_per_m2": 1.83, "asymmetry": 0.0, "Vzz_axis": "along c", "isotope": "121Sb", "quadrupole_coupling_size_MHz": 24.0, "highest_NQR_line_MHz": 7.21}, "P": {"Vzz_1e21_V_per_m2": 0.38, "asymmetry": 0.26}, "Te1": {"Vzz_1e21_V_per_m2": 0.76, "asymmetry": 0.0}, "Te2": {"Vzz_1e21_V_per_m2": -1.64, "asymmetry": 0.13}}}, "ground_state": {"method": "r²SCAN+rVV10", "program": "dft", "energy_above_hull_meV_per_atom": 16, "magnetic_order": "none"}, "notes_on_the_results": {"notes": ["By Löwdin's projections, Sb's p orbital along the axis of Vzz holds 1.29 electrons, and the two across it 1.28 each on average. These counts move charge from anions to cations, so they compare only between sites with like neighbours, and to about 0.03 electron. In our tests an imbalance of under 0.2 electron followed the gradient poorly.", "At La1, La2, P, Te1 and Te2, a coarser mesh of k-points may change the gradient by up to a quarter, or by 0.04 × 10²¹ V/m² where it is small."]}, "run_times": {"this_property": ["r²SCAN+rVV10 single point with electric field gradients, 2 runs (16 atoms): 16 s (6×6×6 k-mesh) and 30 s (432 k-points) on 16 vCPUs (AMD EPYC).", "r²SCAN+rVV10 single point (16 atoms, 432 k-points): 34 s on 16 vCPUs (AMD EPYC).", "Together these used 21 vCPU-minutes."]}}